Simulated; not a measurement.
{"series": "The ions of NbOₙ(OH), in the gas", "what_changes": "the number of O ligands, n", "about": "These values are gathered from the members' own records, and the series may have further members that aren't given here. A pair of members is compared in the methods that have both. The methods disagree on it if two put it in opposite orders, each by more than any stated margin, and it's otherwise too close to tell if one is within that margin. Signs are counted likewise. A percentage is null where the mean size is within the margin. Agreement between methods doesn't show that they're right.", "quantities": [{"quantity": "the vertical ionisation energy, in eV", "methods_and_checks": ["Single points in PySCF, in a triple-zeta basis with diffuse functions (quadruple zeta for CCSD(T)), on ωB97X-D3(BJ) structures, with a shared spin–orbit shift and, unless the value is vertical, zero-point energy. A member may never have been made. The check that follows covers only the members that are marked as within it. On 24 measured vertical ionisation energies of transition metals' compounds (d⁰ and d¹⁰ halides and oxides, metallocenes and two carbonyls), ωB97M-V is off by a mean of 0.22 eV (2.3%), which passes the limit of 5% that was set beforehand, as do its trends."], "members": [{"member": "Nb(OH)", "ωB97M-V": 6.72, "PBE0-D3(BJ)": 6.9, "r²SCAN-D4": 6.96, "B2GP-PLYP-D3(BJ)": 6.76, "CCSD(T)": 6.84}, {"member": "NbO(OH)", "ωB97M-V": 7.43, "PBE0-D3(BJ)": 7.52, "r²SCAN-D4": 7.47, "B2GP-PLYP-D3(BJ)": 7.32, "CCSD(T)": 7.37}, {"member": "NbO2(OH)", "note": "In the reference determinant of B2GP-PLYP-D3(BJ), NbO2(OH)⁺ at the neutral's structure is a mixture of spins (⟨S²⟩ is 0.92, against 0.75 for a pure doublet), which makes B2GP-PLYP-D3(BJ) less sure.", "ωB97M-V": 10.61, "PBE0-D3(BJ)": 10.42, "r²SCAN-D4": 10.3, "B2GP-PLYP-D3(BJ)": 10.91, "CCSD(T)": 10.66}], "agreement": {"margin": 0.05, "all methods": {"on_each_member's_sign": {"agree": 3, "disagree": 0}, "on_each_pair's_order": {"agree": 3, "disagree": 0}}, "PBE0-D3(BJ) against ωB97M-V": {"on_each_member's_sign": {"agree": 3, "disagree": 0}, "on_each_pair's_order": {"agree": 3, "disagree": 0}, "mean_difference": 0.0267, "mean_absolute_difference_as_percent_of_the_mean_size": 1.9, "mean_absolute_difference_in_changes_between_members_as_percent_of_their_mean_size": 9.5}, "r²SCAN-D4 against ωB97M-V": {"on_each_member's_sign": {"agree": 3, "disagree": 0}, "on_each_pair's_order": {"agree": 3, "disagree": 0}, "mean_difference": -0.01, "mean_absolute_difference_as_percent_of_the_mean_size": 2.4, "mean_absolute_difference_in_changes_between_members_as_percent_of_their_mean_size": 14.1}, "B2GP-PLYP-D3(BJ) against ωB97M-V": {"on_each_member's_sign": {"agree": 3, "disagree": 0}, "on_each_pair's_order": {"agree": 3, "disagree": 0}, "mean_difference": 0.0767, "mean_absolute_difference_as_percent_of_the_mean_size": 1.8, "mean_absolute_difference_in_changes_between_members_as_percent_of_their_mean_size": 10.5}, "CCSD(T) against ωB97M-V": {"on_each_member's_sign": {"agree": 3, "disagree": 0}, "on_each_pair's_order": {"agree": 3, "disagree": 0}, "mean_difference": 0.0367, "mean_absolute_difference_as_percent_of_the_mean_size": 0.9, "mean_absolute_difference_in_changes_between_members_as_percent_of_their_mean_size": 4.6}}}, {"quantity": "the adiabatic ionisation energy, in eV", "methods_and_checks": ["Single points in PySCF, in a triple-zeta basis with diffuse functions (quadruple zeta for CCSD(T)), on ωB97X-D3(BJ) structures, with a shared spin–orbit shift and, unless the value is vertical, zero-point energy. A member may never have been made. Each ion has the lowest form that any start reached. Other isomers weren't searched for, and may lie lower. The check that follows covers only the members that are marked as within it. On 23 measured adiabatic ionisation energies of transition metals' compounds (small oxides, carbonyls, Cp compounds and three monofluorides), ωB97M-V is off by a mean of 0.22 eV (2.9%), which passes the limit of 5% that was set beforehand, as do its trends."], "members": [{"member": "Nb(OH)", "ωB97M-V": 6.47, "PBE0-D3(BJ)": 6.6, "r²SCAN-D4": 6.65, "B2GP-PLYP-D3(BJ)": 6.43, "CCSD(T)": 6.48}, {"member": "NbO(OH)", "ωB97M-V": 7.29, "PBE0-D3(BJ)": 7.35, "r²SCAN-D4": 7.32, "B2GP-PLYP-D3(BJ)": 7.21, "CCSD(T)": 7.26}, {"member": "NbO2(OH)", "ωB97M-V": 10.11, "PBE0-D3(BJ)": 9.99, "r²SCAN-D4": 9.92, "B2GP-PLYP-D3(BJ)": 10.26, "CCSD(T)": 10.23}], "agreement": {"margin": 0.05, "all methods": {"on_each_member's_sign": {"agree": 3, "disagree": 0}, "on_each_pair's_order": {"agree": 3, "disagree": 0}}, "PBE0-D3(BJ) against ωB97M-V": {"on_each_member's_sign": {"agree": 3, "disagree": 0}, "on_each_pair's_order": {"agree": 3, "disagree": 0}, "mean_difference": 0.0233, "mean_absolute_difference_as_percent_of_the_mean_size": 1.3, "mean_absolute_difference_in_changes_between_members_as_percent_of_their_mean_size": 6.9}, "r²SCAN-D4 against ωB97M-V": {"on_each_member's_sign": {"agree": 3, "disagree": 0}, "on_each_pair's_order": {"agree": 3, "disagree": 0}, "mean_difference": 0.00667, "mean_absolute_difference_as_percent_of_the_mean_size": 1.7, "mean_absolute_difference_in_changes_between_members_as_percent_of_their_mean_size": 10.2}, "B2GP-PLYP-D3(BJ) against ωB97M-V": {"on_each_member's_sign": {"agree": 3, "disagree": 0}, "on_each_pair's_order": {"agree": 3, "disagree": 0}, "mean_difference": 0.01, "mean_absolute_difference_as_percent_of_the_mean_size": 1.1, "mean_absolute_difference_in_changes_between_members_as_percent_of_their_mean_size": 6.3}, "CCSD(T) against ωB97M-V": {"on_each_member's_sign": {"agree": 3, "disagree": 0}, "on_each_pair's_order": {"agree": 3, "disagree": 0}, "mean_difference": 0.0333, "mean_absolute_difference_as_percent_of_the_mean_size": 0.7, "mean_absolute_difference_in_changes_between_members_as_percent_of_their_mean_size": 4.1}}}, {"quantity": "the adiabatic electron affinity, in eV", "methods_and_checks": ["Single points in PySCF, in a triple-zeta basis with diffuse functions (quadruple zeta for CCSD(T)), on ωB97X-D3(BJ) structures, with a shared spin–orbit shift and, unless the value is vertical, zero-point energy. A member may never have been made. Each ion has the lowest form that any start reached. Other isomers weren't searched for, and may lie lower. The check that follows covers only the members that are marked as within it. On 36 measured adiabatic electron affinities of transition metals' compounds (mostly oxides and carbonyls, with only two halides), ωB97M-V is off by a mean of 0.20 eV (9.8%), which passes the limit of 12% that was set beforehand, as do its trends."], "members": [{"member": "Nb(OH)", "ωB97M-V": 0.74, "PBE0-D3(BJ)": 0.55, "r²SCAN-D4": 0.52, "B2GP-PLYP-D3(BJ)": 0.67, "CCSD(T)": 0.87}, {"member": "NbO(OH)", "note": "The doublet of NbO(OH)⁻ lies too close to its quartet to be sure of its spin.", "ωB97M-V": 1.07, "PBE0-D3(BJ)": 1.1, "r²SCAN-D4": 1.06, "B2GP-PLYP-D3(BJ)": 0.99, "CCSD(T)": 1.13}, {"member": "NbO2(OH)", "ωB97M-V": 1.99, "PBE0-D3(BJ)": 1.99, "r²SCAN-D4": 2.0, "B2GP-PLYP-D3(BJ)": 1.92, "CCSD(T)": 2.03}], "agreement": {"margin": 0.05, "all methods": {"on_each_member's_sign": {"agree": 3, "disagree": 0}, "on_each_pair's_order": {"agree": 3, "disagree": 0}}, "PBE0-D3(BJ) against ωB97M-V": {"on_each_member's_sign": {"agree": 3, "disagree": 0}, "on_each_pair's_order": {"agree": 3, "disagree": 0}, "mean_difference": -0.0533, "mean_absolute_difference_as_percent_of_the_mean_size": 5.8, "mean_absolute_difference_in_changes_between_members_as_percent_of_their_mean_size": 17.6}, "r²SCAN-D4 against ωB97M-V": {"on_each_member's_sign": {"agree": 3, "disagree": 0}, "on_each_pair's_order": {"agree": 3, "disagree": 0}, "mean_difference": -0.0733, "mean_absolute_difference_as_percent_of_the_mean_size": 6.3, "mean_absolute_difference_in_changes_between_members_as_percent_of_their_mean_size": 18.4}, "B2GP-PLYP-D3(BJ) against ωB97M-V": {"on_each_member's_sign": {"agree": 3, "disagree": 0}, "on_each_pair's_order": {"agree": 3, "disagree": 0}, "mean_difference": -0.0733, "mean_absolute_difference_as_percent_of_the_mean_size": 5.8, "mean_absolute_difference_in_changes_between_members_as_percent_of_their_mean_size": 0.8}, "CCSD(T) against ωB97M-V": {"on_each_member's_sign": {"agree": 3, "disagree": 0}, "on_each_pair's_order": {"agree": 3, "disagree": 0}, "mean_difference": 0.0767, "mean_absolute_difference_as_percent_of_the_mean_size": 6.1, "mean_absolute_difference_in_changes_between_members_as_percent_of_their_mean_size": 7.2}}}, {"quantity": "the peak of the total cross section for ionisation by electrons, in Å²", "methods_and_checks": ["The binary-encounter-Bethe (BEB) model, on PySCF's Hartree–Fock orbitals with its threshold moved to DFT's ionisation energy, or on G₀W₀'s levels from ωB97X-D3(BJ). Both have core potentials beyond Ne. On 1 measured peak cross section of a transition metal's compound, BEB on Hartree–Fock's levels is off by 0.30 Å² (2.0%), but that is too few to judge."], "members": [{"member": "Nb(OH)", "BEB on Hartree–Fock's levels": 7.82, "BEB on G₀W₀'s levels": 9.32}, {"member": "NbO(OH)", "BEB on Hartree–Fock's levels": 8.07, "BEB on G₀W₀'s levels": 9.35}, {"member": "NbO2(OH)", "BEB on Hartree–Fock's levels": 8.51, "BEB on G₀W₀'s levels": 10.0}], "agreement": {"BEB on G₀W₀'s levels against BEB on Hartree–Fock's levels": {"on_each_member's_sign": {"agree": 3, "disagree": 0}, "on_each_pair's_order": {"agree": 3, "disagree": 0}, "mean_difference": 1.42, "mean_absolute_difference_as_percent_of_the_mean_size": 17.5, "mean_absolute_difference_in_changes_between_members_as_percent_of_their_mean_size": 31.9}}}, {"quantity": "the mean static electronic polarisability, in Å³", "methods_and_checks": ["ωB97M-V without its VV10 term, in PySCF, with all electrons in x2c-TZVPPall and diffuse functions. The polarisability is the electronic part alone, from the dipole in small static fields. The check that follows covers only the members that are marked as within it. On 16 measured polarisabilities (of hydrides, halides, three metallocenes and OsO4), ωB97M-V is off by a mean of 0.31 Å³ (3.6%), which passes the limit of 6% that was set beforehand, as do its trends."], "members": [{"member": "Nb(OH)", "ωB97M-V": 13.3}, {"member": "NbO(OH)", "ωB97M-V": 10.2}, {"member": "NbO2(OH)", "ωB97M-V": 6.74}]}]}